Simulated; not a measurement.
{"material": "amorphous Si₆₂B₃₈ oxynitride with 62% N", "nominal_atomic_percent": {"B": 15.96, "N": 35.97, "O": 22.04, "Si": 26.03}, "how_its_cells_were_made": "The learned potential PET-MAD-S 1.6 cooled 6 melts of about 100 atoms (starting temperature 3900 to 4400 K) at 110 to 120 K/ps, with its pressure corrected to DFT's, to 45% of their starting temperature, and then to 300 K in a few ps. VASP, in r²SCAN+rVV10 without spin, then relaxed each glass's atoms and volume at 0 K. Springs kept the hot anions from pairing. So fast a quench leaves more disorder than a real glass has, and the composition may really crystallise or unmix.", "caution": "Some of these results are doubtful; see the notes after them.", "cell": "Number 3 of 6. One cell's values scatter about the glass's.", "atoms_in_the_cell": {"B": 16, "N": 36, "O": 22, "Si": 26}, "structure": {"method": "A learned potential's quench, last relaxed in r²SCAN+rVV10 by our DFT code.", "cubic_cell_side_angstrom": 10.506, "positions_angstrom": {"B": [[8.63, 1.61, 8.83], [8.49, 1.13, 2.99], [0.04, 8.71, 6.42], [8.41, 8.65, 9.84], [3.51, 5.08, 1.23], [9.93, 8.48, 8.72], [6.29, 9.95, 5.91], [10.0, 2.41, 9.71], [0.86, 9.88, 4.46], [4.02, 7.08, 7.05], [2.52, 6.31, 5.1], [6.72, 7.16, 2.84], [7.82, 5.19, 10.03], [2.25, 7.41, 0.55], [10.16, 6.34, 6.59], [5.35, 1.24, 4.64]], "N": [[9.62, 1.0, 9.73], [9.07, 1.65, 4.3], [10.39, 9.81, 5.45], [3.98, 4.51, 10.5], [0.95, 0.86, 1.13], [8.66, 1.65, 1.74], [9.23, 2.92, 8.61], [8.51, 8.82, 8.4], [9.02, 5.24, 0.44], [9.72, 8.06, 10.09], [5.57, 4.43, 6.77], [4.77, 1.95, 3.53], [10.21, 5.26, 7.26], [0.56, 8.68, 7.83], [5.91, 8.13, 3.08], [5.89, 9.62, 7.33], [3.21, 3.56, 5.32], [7.42, 1.05, 8.31], [9.15, 4.64, 3.85], [5.54, 10.31, 4.72], [2.47, 10.43, 9.1], [8.21, 3.57, 6.17], [3.31, 1.1, 1.41], [5.75, 10.44, 1.82], [7.73, 10.03, 6.01], [2.03, 2.14, 3.71], [7.73, 5.31, 8.5], [2.79, 6.35, 1.33], [3.42, 6.22, 6.13], [1.67, 6.27, 4.13], [2.43, 2.36, 9.42], [3.27, 4.41, 2.53], [1.7, 9.99, 3.51], [5.3, 6.94, 7.67], [7.98, 10.27, 3.42], [7.51, 6.08, 2.85]], "O": [[6.63, 5.0, 0.19], [4.44, 1.44, 7.76], [9.77, 7.13, 2.24], [0.1, 3.06, 0.2], [5.92, 1.94, 5.7], [5.11, 8.65, 9.89], [6.46, 4.13, 4.31], [0.55, 5.0, 1.92], [1.38, 4.98, 9.84], [5.48, 0.59, 9.95], [5.88, 3.06, 9.15], [7.44, 9.13, 0.15], [2.42, 7.66, 9.7], [9.66, 9.66, 1.56], [0.36, 3.15, 5.61], [2.07, 1.47, 6.67], [1.39, 8.26, 1.19], [5.6, 2.72, 1.2], [7.34, 6.17, 5.8], [3.06, 4.34, 7.89], [10.13, 7.48, 5.94], [3.47, 8.36, 7.58]], "Si": [[7.57, 9.99, 7.66], [2.69, 4.05, 9.44], [2.85, 1.32, 8.1], [8.89, 4.27, 7.64], [6.36, 9.72, 3.26], [9.11, 5.62, 2.28], [9.74, 0.69, 0.96], [8.83, 0.04, 4.86], [4.9, 1.42, 1.89], [5.96, 9.8, 0.28], [6.55, 5.77, 7.26], [5.54, 3.81, 0.03], [5.8, 1.53, 8.68], [0.13, 4.65, 0.33], [1.95, 0.85, 2.54], [3.48, 3.11, 3.65], [9.41, 3.23, 4.86], [7.61, 5.29, 4.37], [5.1, 8.52, 8.29], [3.88, 4.51, 6.53], [1.97, 5.6, 2.65], [2.25, 1.04, 0.05], [1.82, 2.49, 5.39], [10.29, 8.26, 1.2], [6.54, 3.41, 5.77], [2.11, 8.84, 8.64]]}}, "density": {"method": "The volume that VASP's r²SCAN+rVV10 gave after the learned potential's quench.", "known_error": "It was 4% from the measured density (root mean square) in 45 oxide glasses and dense films.", "g_per_cm3": 2.52}, "thermal_conductivity": {"method": "Calculated by the harmonic theory of Allen and Feldman, in r²SCAN+rVV10 without spin, by our plane-wave PAW DFT code. That relaxed the cell's atoms again at its volume, to 0.003 eV/Å, and found its force constants by perturbation theory, at 500 eV and Γ. They were interpolated to 4×4×4 wavevectors, with the long-ranged forces of the Born charges. A mode's diffusivity sums its couplings to the others by the heat flux, and we gave that sum's delta function a Gaussian's standard deviation of 1.9 meV, which is four spacings of the lower half of the modes. The modes have Bose–Einstein statistics, and the structure is frozen at every temperature. Anharmonicity, the long free paths of sound waves, any electrons' heat and a film's interfaces are left out.", "known_error": "It usually reads low, and it failed its check on films. For about 55 bulk oxide glasses at room temperature, it gave a median 0.8 of the measured value, and 0.65 to 1.1 for eight in ten. About a quarter of those were measured as diffusivities, which we multiplied by our own heat capacities. For 19 oxide and nitride films the median was 0.8 too, but that range was 0.5 to 1.6, and it predicted the changes between one laboratory's films no better than assuming none. In–Zn and In–Ga–Zn oxides read 0.45 to 0.75, and no oxide of Hf or Zr could be checked. Other temperatures are nearly unchecked, and the cold values can be much lower still, as Si₃N₄'s was at 100 K.", "at_300_k_w_per_m_k": 1.03, "along_x_y_and_z_at_300_k_w_per_m_k": [0.933, 0.914, 1.26], "by_temperature_w_per_m_k": {"100 K": 0.408, "150 K": 0.631, "200 K": 0.802, "250 K": 0.933, "300 K": 1.03, "400 K": 1.17, "500 K": 1.26, "600 K": 1.32}}, "dielectric_response": {"method": "Perturbation theory in r²SCAN+rVV10 by our DFT code, on a shifted 2×2×2 mesh, with the ions' part from the harmonic modes at Γ. One soft mode can dominate that part in a cell.", "known_error": "These weren't themselves checked against measurements. In 356 oxide cells both constants were a median 2% above those of a method in VASP, whose static constant erred by about 25% against measured oxides. That one was 1.6 to 1.8 times too high for five of nine films with much La or Zr, and only 0.4 to 0.6 of the four highest measured constants, those of Nb₂O₅, SrTa₂O₆, LaLuO₃ and a bismuth borate.", "electronic_dielectric_constant": 3.19, "static_dielectric_constant": 5.85, "mean_born_charges_e": {"B": 1.94, "N": -2.12, "O": -1.84, "Si": 3.3}}, "notes_on_the_results": {"caution": ["In this cell, as last relaxed in r²SCAN+rVV10 by our DFT code, boron has only two neighbours within 2 Å at 4 of 16 sites. The learned potential's fast quench often leaves such atoms, which a real glass needn't have. In r²SCAN+rVV10, cells with them typically have a harmonic mode at 1,800 to 2,100 cm⁻¹, which cells without them lack."]}, "run_times": ["r²SCAN+rVV10 relaxation, perturbation theory with a field and Allen–Feldman sums in our DFT code (100 atoms): 333 s on 16 vCPUs (AMD EPYC)."]}